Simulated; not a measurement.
{"formula": "GeTe2", "space_group": "C2/c", "property": "electric field gradients and quadrupole couplings", "method": {"name": "r²SCAN+rVV10", "program": "dft", "known_error": "In our tests on 74 crystals, 83 quadrupole couplings of various elements lay typically 10% from the measured ones, and within 25% four times in five, though small ones can be far off."}, "notes": ["The gradients are for atoms at rest. Vzz is the tensor's principal value of largest size. A coupling is the size of eQVzz/h, for the isotope's tabulated quadrupole moment Q (Stone, IAEA, INDC(NDS)-0833, 2021).", "Spin–orbit coupling is left out, which can move the gradients at and beside Te. In our tests it moved some heavy elements' by next to nothing, and Bi's in Bi₂Se₃ by over half."], "caution": "Some of these results are doubtful; see the notes after them.", "structure": {"cell": {"a": 11.08, "b": 6.756, "c": 6.626, "beta": 122.22}, "sites": [["Ge", "4e", 0, -0.0011, 0.25], ["Te", "8f", 0.1389, 0.2271, 0.6222]], "relaxed_in": "r²SCAN+rVV10", "starting_structure": "a calculated one from the Alexandria database"}, "values": {"sites": {"Ge": {"Vzz_1e21_V_per_m2": 1.05, "asymmetry": 0.03, "Vzz_axis": "at 58° to its shortest bond (to Te)", "isotope": "73Ge", "quadrupole_coupling_size_MHz": 4.98, "highest_NQR_line_MHz": 0.83}, "Te": {"Vzz_1e21_V_per_m2": -62.3, "asymmetry": 0.38}}}, "ground_state": {"method": "r²SCAN+rVV10", "program": "dft", "energy_above_hull_meV_per_atom": 60, "magnetic_order": "none"}, "notes_on_the_results": {"notes": ["By Löwdin's projections, Ge's p orbital along the axis of Vzz holds 0.83 electrons, and the two across it 0.80 each on average. These counts move charge from anions to cations, so they compare only between sites with like neighbours, and to about 0.03 electron. In our tests an imbalance of under 0.2 electron followed the gradient poorly.", "At Te, a coarser mesh of k-points may change the gradient by up to a quarter, or by 0.04 × 10²¹ V/m² where it is small.", "The remaining notes are on the crystal's structure and ground state.", "Another structure of this formula, one built by analogy with a form of GeSe₂, in space group I-42d, whose strongest bonds, judged by their lengths, form a three-dimensional network, lies 35 meV per atom below the crystal."]}, "run_times": {"this_property": ["r²SCAN+rVV10 single point with electric field gradients, 2 runs (6 atoms): 16 s (945 k-points) and 24 s (1,872 k-points) on 16 vCPUs (AMD EPYC).", "r²SCAN+rVV10 single point (6 atoms, 448 k-points): 12 s on 16 vCPUs (AMD EPYC).", "Together these used 14 vCPU-minutes."]}}